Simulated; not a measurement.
{"formula": "Ba2ThF8", "space_group": "I4/mmm", "property": "effective masses", "method": {"name": "r²SCAN without spin–orbit coupling or phonons, as the bare bands' conductivity masses, averaged over each edge's carriers at 300 K", "program": "The DFT code and BoltzTraP2 26.3.1"}, "notes": ["A carrier's mass is the harmonic mean over directions.", "The distance to the next band is the least at one k-point, among the states within 0.1 eV of the edge.", "A density-of-states mass gives the effective density of states at 300 K, and can lie under the conductivity mass where a band isn't parabolic.", "In reality an actinide's 5f bands are much changed by spin–orbit coupling and by correlation, which are left out, so the figures for any edge that is made of them are only a rough guide.", "The remaining notes are on the crystal's structure and ground state.", "The gap of a halide in r²SCAN is typically 25 to 35% too narrow, by our tests."], "caution": "Some of these results are doubtful; see the notes after them.", "values": {"electron_mass_mₑ": 0.76, "electron_masses_by_direction_mₑ": {"in the ab plane": 0.79, "along c": 0.7}, "electron_density_of_states_mass_mₑ": 0.7, "effective_density_of_conduction_states_at_300_K_per_cm3": 1.5e+19, "conduction_bottom_at": "Γ", "distance_to_the_next_conduction_band_eV": 0.16, "hole_mass_mₑ": 13, "hole_masses_by_direction_mₑ": {"in the ab plane": 17, "along c": 9.4}, "hole_density_of_states_mass_mₑ": 8.9, "effective_density_of_valence_states_at_300_K_per_cm3": 6.7e+20, "valence_top_at": "Γ", "distance_to_the_next_valence_band_eV": 0.12}, "structure": {"cell": {"a": 6.309, "c": 11.361}, "sites": [["Ba", "4d", 0, 0.5, 0.25], ["Th", "2a", 0, 0, 0], ["F", "16m", 0.2109, 0.2109, 0.1224]], "relaxed_in": "r²SCAN", "starting_structure": "a calculated one, made by putting other elements into a structure from the Materials Project or the Crystallography Open Database and relaxing it with the learned potential PET-OMat"}, "ground_state": {"method": "r²SCAN", "program": "dft", "energy_above_hull_meV_per_atom": 44, "magnetic_order": "none"}, "notes_on_the_results": {"on_the_method": {"known_error": "We have no test on bands as narrow as its holes', whose masses depend strongly on the functional, and whose real carriers often hop as small polarons."}}, "run_times": {"this_property": ["r²SCAN single point with band energies, 3 runs (11 atoms, 36 k-points): from 10 s (bands at 30 k-points) to 13 s (bands at 71 k-points) on 4 vCPUs (AMD EPYC), summing to 35 s.", "r²SCAN single point with band energies, 2 runs (11 atoms, 36 k-points, bands at 320 k-points): 11 to 12 s each on 16 vCPUs.", "BoltzTraP2, band interpolation and Boltzmann transport (11 atoms, 16 bands, 128 irreducible k-points): 8 s on 4 vCPUs (AMD EPYC).", "Together these used 9.0 vCPU-minutes."]}}